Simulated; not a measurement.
{"formula": "LiAgRuBr6", "space_group": "P-31c", "property": "plasma frequency and Fermi velocity", "method": {"name": "r²SCAN+rVV10", "program": "The DFT code and BoltzTraP2 26.3.1", "known_error": "In our tests on 28 metals, its plasma frequencies missed the measured ones by 13% in the median and were mostly too high, most of all in the magnets Fe and FeSn, at 1.7 and 2.6 times the measured."}, "notes": ["BoltzTraP2 interpolated the bands from 168 irreducible k-points. The sums over the Fermi surface are at 300 K, without spin–orbit coupling. The plasma frequency is Drude's, unscreened. All electrons are taken to have one mean free path λ, which isn't calculated. Correlations that make electrons heavier are left out.", "These are the figures of the magnetic order that is given, and can change much with that order.", "The remaining notes are on the crystal's structure and ground state.", "Without a U, r²SCAN+rVV10 can turn an insulating oxide or halide with moments into a metal.", "r²SCAN+rVV10 can give a metal moments that are too large, or that the real one lacks, and can choose the wrong order."], "caution": "The crystal's structure or ground state is in some doubt; see the notes after the results.", "values": {"plasma_frequency_eV": 0.44, "rms_fermi_velocity_1e5_m_per_s": 0.79, "resistivity_times_mean_free_path_1e-16_ohm_m2": 221, "lowest_plasma_frequency_eV": 0.37, "highest_plasma_frequency_eV": 0.47, "resistivity_times_mean_free_path_along_best_axis_1e-16_ohm_m2": 204, "resistivity_times_mean_free_path_along_worst_axis_1e-16_ohm_m2": 268}, "structure": {"cell": {"a": 6.565, "c": 12.002}, "sites": [["Li", "2c", "1/3", "2/3", 0.25], ["Ag", "2b", 0, 0, 0], ["Ru", "2d", "2/3", "1/3", 0.25], ["Br", "12i", 0.0171, 0.3638, 0.6299]], "relaxed_in": "r²SCAN+rVV10", "starting_structure": "a calculated one from the Alexandria database"}, "ground_state": {"method": "r²SCAN+rVV10", "program": "dft", "energy_above_hull_meV_per_atom": 8, "magnetic_order": "antiferromagnetic", "kind_of_order_is_decided_in_this_method": false}, "notes_on_the_results": {"notes": ["The plasma frequency is 0.47 eV in the ab plane and 0.37 along c, with a root mean square of 0.44. On their own k-mesh, these sums have 0.29 states per eV and atom at the Fermi level.", "The resistivity times λ is 204 × 10⁻¹⁶ Ω m² in the ab plane and 268 along c, with a harmonic mean of 221.", "The remaining notes are on the crystal's structure and ground state.", "The magnetic order is undecided, since the lowest states are too close to rank with confidence.", "The Ru ions lie on a symmetry axis and, by a rough count from the net moment, may have their d level partly filled. Uniform strains that split it led to no clearly lower state, but no run started from a Jahn–Teller distortion that alternates from ion to ion. So r²SCAN+rVV10 could have missed a gap that needs such a distortion, or an order of the orbitals or charges.", "The ground state leaves out spin–orbit coupling, which is strong on Ru, and can change or remove the moments, and with them the order and any gap."]}, "run_times": {"this_property": ["r²SCAN+rVV10 single point with band energies, 5 runs (18 atoms, 256 k-points, spin-polarised): from 44 s (bands at 28 k-points) to 2.8 min (bands at 320 k-points) on 16 vCPUs, summing to 7.2 min.", "BoltzTraP2, band interpolation and Boltzmann transport, 3 runs (18 atoms, 8 bands): from 2 s (28 irreducible k-points) to 2 s (168 irreducible k-points) on 4 vCPUs (AMD EPYC), summing to 6 s.", "Together these used 1.9 vCPU-hours."]}}